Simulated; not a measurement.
{"material": "amorphous SiO₂/largely crystalline HfO₂ with an oxide layer of 75% Gd and 25% B", "family": "dipole layers between amorphous silica and largely crystalline hafnia", "design": {"dopant": "B", "codopant": "Gd", "share": 75}, "added_cations_1e14_per_cm2": {"B": 1.81, "Gd": 5.44}, "method": "Learned potentials made this structure. NEP89 quenched the two films, and PET-MAD relaxed them, and then, with every mass set to 25 u, melted the middle of the stack at 5000 K, held it at 3200 K for 4.5 ps, cooled it to 1400 K in 9 ps and then to 100 K, and relaxed it. r²SCAN in VASP at 420 eV (PAW, Γ point, dipole correction) then relaxed it for up to 12 steps, towards 0.12 eV/Å. Atoms tagged 0 stayed where the potentials put them, and those tagged 2 moved as one body. A threshold shift is the vacuum step of a blank, which is the same stack with a layer of HfO₂, less this stack's. The learned potential is poor for open 4f shells, so it melted Y in place of Gd, and only the DFT relaxation tells the two apart. There Gd is trivalent, with its 4f electrons held in the core, so their levels are left out of the gap. Our DFT code has no PAW file of Eu, Gd or Yb with 4f in the core, so VASP calculated these cells. The undoped ones are our DFT code's.", "check_against_measurements": "This method missed its check: for six elements, differences between mean shifts were 0.32 V off, where 0.25 was allowed and predicting no change gives 0.44. That supports a large change's direction, and not its size. The other quantities are unchecked. No measured shift was compared for B. Measured with Gd alone, in other stacks: about −0.35 V from a cap of unknown dose, though +0.11 V without the gate's silicon overlayer (Caraveo-Frescas et al., Applied Physics Letters, 2012).", "limits": "There is no silicon channel, gate metal or fixed charge, and the layer was put at the interface by hand. The potentials have no explicit long-range electrostatics. PET-MAD's energies favour large dipoles more than r²SCAN's do, so it probably exaggerates differences between layers. The slab's free faces can set its gap. The melt's height is fixed by an assumed volume for each oxide, which the added thickness mostly repeats.", "note": "This is one small glass. Its step scatters from glass to glass by 0.6 to 1.2 V, depending on the layer, so only the mean of many is a prediction. A state's shares are of its weight inside VASP's PAW spheres, and another division would give other shares.", "zero_of_the_shifts": "The blank only adds HfO₂ to HfO₂, which should shift nothing, yet its vacuum step lies 0.26 ± 0.05 V from that of the stack with no layer, for an unknown cause. So the zero of these shifts is unsure by about that much, and those from the blank were mostly more negative than the measured ones.", "threshold_shift_of_all_cells_V": {"mean": -0.361, "standard_error": 0.087, "cells": 128, "mean_from_the_stack_with_no_layer": -0.096}, "r2SCAN": {"vacuum_step_hafnia_less_silica_eV": -1.527, "slab_gap_eV": 4.518, "highest_filled_state_shares": {"O": 0.94, "Si": 0.0, "Hf": 0.05, "Gd": 0.0, "B": 0.0}, "lowest_empty_state_shares": {"O": 0.13, "Si": 0.0, "Hf": 0.86, "Gd": 0.01, "B": 0.0}, "threshold_shift_V": -0.098, "largest_force_left_eV_per_angstrom": 0.11, "dopants": {"B": {"effective_coordination_number": 2.87, "oxygen_bond_angstrom": 1.375, "share_of_its_oxygens_on_Si": 0.5, "share_of_its_oxygens_on_Hf": 0.0}, "Gd": {"effective_coordination_number": 5.37, "oxygen_bond_angstrom": 2.292, "share_of_its_oxygens_on_Si": 0.48, "share_of_its_oxygens_on_Hf": 0.57}}, "Si_O_Si_bridges": 39, "oxygens_on_one_Si": 18, "O_O_bonds": 0}, "structure_from_the_learned_potentials": {"cell_angstrom": [10.5, 10.5, 29.0], "elements": "O Si O O O O O O O O O O O Si Si Si O O Si Si O O O O Si Si O Si Si O Si O Si O O O O Si O Si Si O O O Si O O O O O Si O O O O O O O Si O Si O Si O O Si Si Si Si O O O O Hf O O O Hf O O O Hf O O Hf O O Hf Hf O O Hf O O O O Hf O O O O Hf Hf O Hf O Hf Hf O Hf O O O Hf O O Hf O O Hf O O O Hf Hf O Hf O O O O Hf Hf O O Hf O O O O O Hf O O Gd O O O O B O O O Gd O O Gd O B Gd Gd O Gd O", "tags": "10011000111011110011001000001110011011000111110101101001111000011100110012112122211122112221111112212122222121121222112122112111221221122111222111111111111111111111", "positions_angstrom": [[7.745, 9.192, 16.538], [8.002, 7.991, 5.942], [7.133, 3.147, 7.313], [7.987, 6.48, 9.374], [1.262, 7.873, 9.907], [8.863, 3.274, 5.405], [6.727, 7.056, 5.555], [1.797, 2.548, 8.392], [3.276, 0.5, 15.366], [4.455, 7.312, 12.362], [3.674, 7.887, 9.713], [3.029, 1.208, 6.478], [9.331, 8.798, 9.787], [4.613, 0.435, 16.371], [8.055, 3.76, 13.082], [3.785, 7.28, 13.854], [7.755, 9.486, 5.28], [6.931, 1.698, 5.056], [4.372, 5.948, 11.448], [4.938, 0.234, 11.952], [6.109, 5.636, 7.688], [7.339, 0.576, 7.416], [0.074, 2.118, 10.478], [2.779, 5.827, 8.294], [5.842, 5.8, 6.101], [6.678, 1.872, 8.183], [9.803, 2.257, 7.861], [6.895, 0.259, 5.858], [4.751, 8.963, 9.31], [1.182, 0.118, 14.076], [2.75, 10.27, 13.96], [10.271, 7.116, 8.073], [10.006, 3.238, 6.542], [0.344, 9.673, 11.668], [4.424, 4.751, 12.591], [5.298, 10.439, 5.86], [5.54, 5.798, 10.336], [6.95, 2.177, 11.21], [10.113, 4.796, 6.988], [2.876, 5.554, 6.694], [8.895, 7.682, 8.732], [7.182, 1.961, 9.664], [7.384, 3.682, 11.603], [5.438, 1.766, 11.655], [9.198, 8.972, 17.226], [9.596, 3.288, 13.224], [8.03, 8.326, 7.527], [4.911, 7.108, 14.983], [1.516, 6.285, 6.109], [3.437, 0.288, 12.6], [0.368, 9.261, 10.09], [4.183, 9.732, 8.026], [5.961, 0.777, 15.604], [0.881, 2.665, 5.893], [4.234, 6.1, 5.97], [7.955, 1.235, 12.066], [5.907, 10.113, 13.082], [4.993, 9.979, 10.535], [2.49, 6.835, 9.59], [3.01, 3.944, 6.5], [10.464, 6.344, 6.649], [6.355, 4.455, 5.286], [4.367, 0.51, 7.064], [8.517, 7.569, 13.155], [0.708, 0.049, 9.092], [6.382, 6.446, 9.09], [2.219, 2.569, 6.812], [7.271, 3.165, 5.7], [0.45, 1.73, 8.978], [6.022, 8.035, 9.004], [9.401, 7.14, 5.643], [5.075, 1.674, 7.966], [7.25, 10.382, 19.322], [9.209, 10.115, 23.516], [4.144, 10.115, 19.918], [0.419, 2.353, 15.999], [5.709, 8.652, 22.122], [9.105, 6.441, 19.823], [2.209, 0.875, 21.936], [2.21, 3.4, 22.124], [7.46, 0.909, 23.892], [6.159, 8.009, 16.38], [2.05, 2.01, 18.023], [1.949, 4.284, 18.928], [7.458, 7.533, 22.412], [3.957, 6.16, 23.884], [4.558, 9.34, 16.77], [7.726, 3.527, 18.588], [2.21, 10.117, 23.517], [3.96, 8.967, 23.944], [9.207, 0.869, 21.933], [5.697, 1.011, 19.716], [7.572, 2.174, 20.335], [4.432, 1.182, 17.77], [9.002, 0.022, 14.066], [7.457, 7.507, 20.353], [0.486, 3.378, 17.818], [3.959, 0.909, 23.887], [2.209, 8.65, 22.125], [10.324, 8.822, 16.039], [5.71, 6.126, 21.931], [3.672, 8.652, 18.558], [3.959, 2.284, 22.417], [9.209, 3.395, 22.128], [5.709, 4.869, 23.513], [7.456, 3.719, 23.942], [3.958, 7.536, 22.414], [2.324, 6.046, 19.735], [7.458, 8.967, 23.939], [3.879, 3.346, 18.258], [3.845, 2.188, 20.234], [0.46, 3.716, 23.942], [7.223, 6.464, 15.936], [5.71, 10.118, 23.516], [9.211, 8.646, 22.124], [0.456, 6.157, 23.892], [9.034, 0.796, 19.736], [3.926, 7.41, 20.309], [9.212, 6.119, 21.931], [2.353, 0.858, 19.743], [2.203, 6.124, 21.934], [3.96, 3.719, 23.942], [0.494, 7.008, 20.28], [7.215, 0.777, 14.026], [0.459, 7.53, 22.418], [9.786, 10.175, 18.134], [5.739, 6.334, 19.847], [2.792, 5.942, 13.894], [0.46, 8.966, 23.944], [7.458, 6.16, 23.884], [7.336, 5.131, 19.682], [2.209, 4.868, 23.515], [7.458, 2.282, 22.418], [9.125, 7.545, 18.058], [0.632, 4.876, 16.517], [0.46, 2.281, 22.416], [5.709, 3.401, 22.122], [7.097, 2.882, 14.098], [7.794, 5.301, 13.547], [2.085, 9.905, 18.333], [5.712, 0.875, 21.935], [9.209, 4.867, 23.516], [0.457, 0.907, 23.888], [9.902, 6.084, 14.362], [10.207, 1.225, 12.351], [5.51, 7.454, 18.164], [2.536, 3.603, 13.543], [2.846, 5.836, 10.841], [4.295, 5.007, 19.43], [3.232, 4.702, 13.33], [4.403, 4.037, 16.525], [2.859, 8.625, 14.075], [9.279, 2.249, 18.346], [1.032, 0.359, 16.536], [7.761, 4.109, 16.696], [9.593, 4.843, 18.654], [0.724, 4.056, 14.563], [5.873, 2.842, 18.659], [8.731, 6.36, 13.644], [6.09, 4.645, 15.369], [9.222, 5.883, 16.568], [0.483, 1.547, 20.258], [10.212, 8.72, 13.792], [2.457, 7.164, 18.167]]}, "structure_after_r2SCAN": {"cell_angstrom": [10.5, 10.5, 29.0], "elements": "O Si O O O O O O O O O O O Si Si Si O O Si Si O O O O Si Si O Si Si O Si O Si O O O O Si O Si Si O O O Si O O O O O Si O O O O O O O Si O Si O Si O O Si Si Si Si O O O O Hf O O O Hf O O O Hf O O Hf O O Hf Hf O O Hf O O O O Hf O O O O Hf Hf O Hf O Hf Hf O Hf O O O Hf O O Hf O O Hf O O O Hf Hf O Hf O O O O Hf Hf O O Hf O O O O O Hf O O Gd O O O O B O O O Gd O O Gd O B Gd Gd O Gd O", "tags": "10011000111011110011001000001110011011000111110101101001111000011100110012112122211122112221111112212122222121121222112122112111221221122111222111111111111111111111", "positions_angstrom": [[7.909, 9.343, 16.605], [8.002, 7.991, 5.942], [7.133, 3.147, 7.313], [7.996, 6.481, 9.374], [1.283, 7.878, 9.889], [8.863, 3.274, 5.405], [6.727, 7.056, 5.555], [1.797, 2.548, 8.392], [3.48, 0.579, 15.386], [4.516, 7.35, 12.377], [3.7, 7.922, 9.747], [3.029, 1.208, 6.478], [9.352, 8.791, 9.794], [4.833, 0.611, 16.382], [8.263, 3.865, 13.061], [3.907, 7.336, 13.897], [7.755, 9.486, 5.28], [6.931, 1.698, 5.056], [4.428, 5.991, 11.451], [5.139, 0.232, 11.968], [6.109, 5.636, 7.688], [7.339, 0.576, 7.416], [0.134, 2.168, 10.462], [2.779, 5.827, 8.294], [5.842, 5.8, 6.101], [6.678, 1.872, 8.183], [9.803, 2.257, 7.861], [6.895, 0.259, 5.858], [4.781, 8.992, 9.318], [1.375, 0.233, 14.103], [2.932, 10.33, 14.001], [10.271, 7.116, 8.073], [10.006, 3.238, 6.542], [0.424, 9.702, 11.663], [4.565, 4.789, 12.573], [5.298, 10.439, 5.86], [5.566, 5.822, 10.322], [7.131, 2.226, 11.217], [10.113, 4.796, 6.988], [2.876, 5.554, 6.694], [8.895, 7.682, 8.732], [7.202, 1.986, 9.658], [7.567, 3.739, 11.592], [5.654, 1.78, 11.755], [9.373, 9.175, 17.29], [9.818, 3.45, 13.188], [8.03, 8.326, 7.527], [5.054, 7.272, 15.01], [1.516, 6.285, 6.109], [3.649, 0.29, 12.638], [0.388, 9.269, 10.09], [4.183, 9.732, 8.026], [6.143, 0.928, 15.54], [0.881, 2.665, 5.893], [4.234, 6.1, 5.97], [8.175, 1.302, 12.052], [6.144, 10.102, 13.062], [5.102, 10.023, 10.52], [2.526, 6.852, 9.593], [3.01, 3.944, 6.5], [10.464, 6.344, 6.649], [6.355, 4.455, 5.286], [4.367, 0.51, 7.064], [8.571, 7.73, 13.225], [0.701, 0.058, 9.083], [6.396, 6.46, 9.076], [2.219, 2.569, 6.812], [7.271, 3.165, 5.7], [0.455, 1.735, 8.968], [6.028, 8.043, 8.975], [9.401, 7.14, 5.643], [5.075, 1.674, 7.966], [7.524, 10.657, 19.366], [9.49, 10.356, 23.544], [4.435, 10.37, 19.925], [0.648, 2.564, 16.068], [5.99, 8.892, 22.15], [9.371, 6.652, 19.872], [2.49, 1.115, 21.964], [2.491, 3.64, 22.152], [7.741, 1.149, 23.92], [6.338, 8.148, 16.378], [2.308, 2.24, 18.08], [2.213, 4.532, 18.962], [7.739, 7.774, 22.44], [4.238, 6.4, 23.912], [4.81, 9.534, 16.833], [7.996, 3.745, 18.629], [2.49, 10.357, 23.545], [4.241, 9.208, 23.972], [9.488, 1.11, 21.961], [5.967, 1.254, 19.754], [7.868, 2.429, 20.374], [4.688, 1.433, 17.745], [9.189, 0.143, 14.123], [7.726, 7.718, 20.403], [0.751, 3.616, 17.871], [4.24, 1.15, 23.915], [2.49, 8.89, 22.153], [10.484, 8.947, 16.101], [5.991, 6.366, 21.959], [3.941, 8.88, 18.613], [4.24, 2.525, 22.445], [9.49, 3.635, 22.156], [5.99, 5.109, 23.541], [7.737, 3.96, 23.97], [4.239, 7.776, 22.442], [2.604, 6.279, 19.778], [7.739, 9.208, 23.967], [4.134, 3.577, 18.318], [4.115, 2.417, 20.266], [0.741, 3.957, 23.97], [7.406, 6.612, 15.948], [5.991, 10.358, 23.544], [9.492, 8.887, 22.152], [0.737, 6.398, 23.92], [9.308, 1.048, 19.776], [4.202, 7.658, 20.349], [9.494, 6.359, 21.959], [2.618, 1.097, 19.777], [2.484, 6.364, 21.962], [4.241, 3.959, 23.97], [0.762, 7.226, 20.323], [7.404, 0.852, 13.976], [0.74, 7.77, 22.446], [9.991, 10.396, 18.159], [6.006, 6.57, 19.88], [2.972, 5.948, 13.962], [0.741, 9.206, 23.972], [7.74, 6.401, 23.912], [7.585, 5.382, 19.653], [2.49, 5.108, 23.543], [7.739, 2.522, 22.446], [9.338, 7.772, 18.158], [0.884, 5.091, 16.557], [0.74, 2.522, 22.444], [5.99, 3.642, 22.15], [7.352, 2.964, 14.096], [7.981, 5.4, 13.543], [2.341, 10.124, 18.421], [5.993, 1.116, 21.963], [9.49, 5.107, 23.544], [0.738, 1.147, 23.916], [10.068, 6.279, 14.344], [10.446, 1.331, 12.397], [5.75, 7.641, 18.186], [2.746, 3.597, 13.601], [2.895, 5.867, 10.857], [4.557, 5.247, 19.474], [3.426, 4.703, 13.372], [4.622, 4.242, 16.581], [2.954, 8.673, 14.111], [9.56, 2.475, 18.396], [1.247, 0.544, 16.585], [8.052, 4.284, 16.733], [9.858, 5.053, 18.71], [0.936, 4.237, 14.589], [6.137, 3.076, 18.712], [8.85, 6.513, 13.66], [6.349, 4.728, 15.399], [9.472, 6.144, 16.605], [0.756, 1.793, 20.3], [10.383, 8.787, 13.828], [2.725, 7.399, 18.226]]}, "run_times": ["melt and quench of 2 cells with the learned potential PET-MAD, 64 runs (164 atoms): 2,567 to 9,556 s each on 4 vCPUs (AMD EPYC, Intel Xeon).", "r²SCAN relaxation in VASP, 128 runs (164 atoms): 756 to 5,720 s each on 16 vCPUs (AMD EPYC, Intel Xeon).", "HSE06 single point in VASP, 4 runs (164 atoms): 1,456 to 2,248 s each on 16 vCPUs (AMD EPYC, Intel Xeon)."]}